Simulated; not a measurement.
{"fragment": "SiH3Cl", "formula": "SiH3Cl", "covered_by": "Me-amd*, 3 in the cell, or 1.9 a nm²", "abbreviations": {"Me-amd": "N,N'-dimethylacetamidinate, C4H9N2"}, "face": "NiSi(111)", "about": "Part of a network of reactions for the thermal atomic layer deposition of NiSi on itself. The slab was cut from the crystal at rev-vdW-DF2's lattice (a = 5.156, b = 3.364, c = 5.600 Å), and is 8.2 Å thick, with its lowest 57% of atoms held and Ni and Si outermost. In rev-vdW-DF2 it had the lowest surface energy, by only 1 to 3%, of 39 endings of 9 low-index faces that aren't polar, each in its smallest cell, at chemical potentials midway between those of the film's equilibria with its two neighbouring solids. In rev-vdW-DF2's tests of this slab with Cl, CO and an adatom, a finer k-mesh than the energies' moved an energy of adsorption by up to 0.01 eV (0.8%), a wider cell (where the site was the same) by 0.009 eV (0.7%), and more held layers by 0.03 eV (2.3%), where the percentages are of those energies' mean size.", "method": "Plane-wave PAW DFT in our DFT code. rev-vdW-DF2 made the structures and vibrations, from starts that learned potentials proposed, and r²SCAN+rVV10, optB88-vdW and RPBE are single points on those structures. optB88-vdW is close kin to rev-vdW-DF2, so their agreement shows little. RPBE has no dispersion, so it binds large fragments too weakly, to the slab and to each other. A star marks what is adsorbed. Energies are electronic, with no zero-point energy unless they say so. PET-MAD ran with D3 dispersion. The slab is Ni56Si64, with its lowest 68 atoms held, in a cell of 1.54 nm² by 27.5 Å, with a dipole correction. Its k-mesh is 2×2 shifted for structures and 3×3 shifted for energies, which are extrapolated from a Gaussian smearing of 0.2 eV. Each energy had a search for lower electronic states. rev-vdW-DF2's also tested for a magnet, and the other methods have spin only where it found one. In a bond or a structure the slab's atoms are marked (s) and the layer's (l), and z is from the slab's highest atom under the layer alone. Atoms count as bonded within 1.22 times the sum of their covalent radii plus 0.1 Å, and hollows of different stacking aren't told apart. Wavenumbers are with the slab held still, so by the reduced mass the stretch of a bond to one of its atoms is too low, by up to about half where that atom is much the lighter. The layer is held still too, so the stretch of a heavy atom's bond to one of its light atoms can be several times too low. The layer's copies are spectators, and whatever the equation names is added to them. Every structure has that same count, which stay whole on the slab but are arranged anew, and its energy is taken against the layer alone, as its own search arranged it, which needn't be the lowest way. What is added can squeeze the spectators into the rest of a small cell, which can cost more than on a wide face at this coverage. Only a metal atom that is added, bare or in a complex, may bond to spectators, and not if one of its ligands is their like. Any other bond to one counts as another species, and so as another step. Whether such a layer would form, or last at a process's temperature, isn't tested here.", "the_layer_alone_in_rev-vdW-DF2": {"copies_by_their_bonds": {"C to 1 Si; N to 1 Si (×2)": 2, "N to 1 Si (×2)": 1}}, "known_errors": ["Against 9 binding energies of H, O and small molecules on Ru, Rh and Ir, derived from measurements, the mean absolute error was 0.33 eV (29% of the mean size) in rev-vdW-DF2, 0.49 (43%) in r²SCAN+rVV10, 0.33 (29%) in optB88-vdW and 0.29 (25%) in RPBE. In rev-vdW-DF2, all of them were too strong. RPBE's error is mostly that of NH₃ and two alkanes, which it binds too weakly or not at all. In rev-vdW-DF2, 7 differences between them of over 0.2 eV (0.61 on average) were 25% off, and 100% had the right sign. So rev-vdW-DF2 missed our pass mark (0.2 eV and 25%, with differences under 50% off and 85% right in sign). Trends between faces are barely tested. No measured case had a halogen, a precursor or a large ligand, or was on Mo or a compound.", "That check is of clean faces. Among spectators only two values were checked, water's binding among O on Ru and CO's barrier to burning among O on Rh (with 0.44 of a layer, against the measured 0.5), and the mean absolute error was 0.18 eV (20% of the mean size) in rev-vdW-DF2, 0.33 (37%) in r²SCAN+rVV10, 0.18 (21%) in optB88-vdW and 0.27 (30%) in RPBE. These are too few for a pass.", "A lower arrangement may exist. A fragment that is no step's reactant has seldom had such a start.", "Of 161 random states and tops on covered faces, a search twice as long from another seed found one lower by over 0.1 eV for 29 (18%), by 1.12 eV at most, and only a higher one for 25. It found one for 1 of the 2 that had none.", "In 14 random cases with no spin in the narrower cells, VASP's r²SCAN+rVV10 gave the saddles' heights over their two ends within 0.008 eV of this program's on average (1.0% of their mean size), and 0.04 eV at worst."], "search": "The learned potential PET-MAD relaxed 112 starts, and then 64 changes to the lowest. The starts brought the free molecule down onto the layer or into a hole in it, or took its poses from the clean face, so a lower form may lie behind a barrier. Some were set aside, as it broke up (5 starts). Another learned potential relaxed the lowest again. DFT relaxed 6 of the proposed structures.", "reaction": "SiH3Cl(g) → SiH3Cl*", "its_energy_eV": {"covered": {"rev-vdW-DF2": -0.49, "r²SCAN+rVV10": -0.44, "optB88-vdW": -0.6, "RPBE": -0.03, "range": "0.57 eV, 146% of their mean size (0.16 eV without RPBE)", "signs": "too near zero to tell"}, "clean": {"rev-vdW-DF2": -0.35, "r²SCAN+rVV10": -0.37, "optB88-vdW": -0.41, "RPBE": 0.18}}, "rise_from_the_clean_face_eV": {"rev-vdW-DF2": -0.14, "r²SCAN+rVV10": -0.08, "optB88-vdW": -0.19, "RPBE": -0.21, "range": "0.13 eV, 84% of their mean size (0.11 eV without RPBE)", "signs": "agree"}, "entrance": "PET-MAD pressed the molecule through the layer onto the slab and lifted it off in several ways, and DFT relaxed only the highest point of the lowest one or two, with the height of its centre held and springs that keep its bonds from stretching far, which can raise it. A point whose layer then moved by over 0.8 Å is passed over, so the easiest way in may be lower. It lay 6.4 Å from the slab, and at 0.24 eV against the free molecule in rev-vdW-DF2. It was still 1.3 Å above the layer there, so that energy probably comes from bending the molecule or rearranging the layer, which weren't told apart. It may be a real cost of getting ready to bind, or may be the search's. The layer moved by up to 0.6 Å in that relaxation, so a point further in may lie higher.", "in_rev-vdW-DF2": {"bonded": "it lies clear of the slab", "bonded_on_the_clean_face": "no bond to the slab", "bonds_to_the_slab_Å": "none, and the nearest contact is 2.71 Å", "own_bonds_Å": {"Si1–H2": 1.49, "Si1–H3": 1.48, "Si1–H4": 1.49, "Si1–Cl5": 2.11}, "bader_charge_e": -0.07, "bader_charges_e": {"Si1": 2.65, "H2": -0.65, "H3": -0.65, "H4": -0.65, "Cl5": -0.78}, "work_function_eV": {"the_layer_alone": 3.22, "with_it": 3.3}, "wavenumbers_cm-1": "26 34 59 77 105 121 464 632 658 842 863 900 2163 2206 2216", "to_the_nearest_spectators_Å": ["H4–H(l) 2.31", "H2–C(l) 2.78", "Cl5–H(l) 3.11"], "structure_Å": "Si1 0.00 0.00 2.90; H2 1.27 -0.75 3.04; H3 0.23 1.43 2.56; H4 -0.97 -0.68 2.00; Cl5 -0.89 0.00 4.82; H(l) -3.08 -1.37 2.64; C(l) 3.86 -1.62 2.52; H(l) -3.16 1.68 3.51"}, "notes": ["Some of the clean face's values are from a cell of another width."], "doubts": ["Some of these results are doubtful; see the notes after them."], "notes_on_the_results": {"doubts": ["In rev-vdW-DF2 1 of 6 starts of SiH3Cl* didn't stay as they were. The lowest of those became SiH2Cl* + H*, 0.30 eV below the given state, which may be short-lived."]}, "run_times": ["a search for a fragment's layers with the learned potential PET-MAD (240 atoms): 5,788 s on 16 vCPUs (AMD EPYC).", "anneals by molecular dynamics, and relaxations with a learned potential, and not DFT (165 atoms): 123 s on one shared H100.", "relaxations with a learned potential, and not DFT, 2 runs (165 to 170 atoms): 2 s each on one shared H100.", "rev-vdW-DF2 relaxation of a slab in our DFT code, 11 runs (165 to 170 atoms): 231 to 2,953 s each on 16 vCPUs (AMD EPYC, Intel Xeon).", "rev-vdW-DF2 single point on a slab in our DFT code, with a search for lower electronic states, 5 runs (165 to 170 atoms): 77 to 1,637 s each on 16 vCPUs (AMD EPYC, Intel Xeon).", "a search for a fragment's poses with the learned potential PET-MAD (125 atoms): 343 s on 16 vCPUs (AMD EPYC).", "a search for a fragment's poses among spectators with the learned potential PET-MAD (170 atoms): 2,390 s on 16 vCPUs (AMD EPYC).", "r²SCAN+rVV10 single point on a slab in our DFT code, with a search for lower electronic states, 4 runs (165 to 170 atoms): 356 to 715 s each on 16 vCPUs (AMD EPYC, Intel Xeon).", "optB88-vdW single point on a slab in our DFT code, with a search for lower electronic states, 4 runs (165 to 170 atoms): 135 to 189 s each on 16 vCPUs (AMD EPYC, Intel Xeon).", "RPBE single point on a slab in our DFT code, with a search for lower electronic states, 4 runs (165 to 170 atoms): 72 to 151 s each on 16 vCPUs (AMD EPYC, Intel Xeon).", "a run of our DFT code that needed more memory, 2 runs (170 atoms): 1,094 to 1,634 s each on 16 vCPUs (Intel Xeon).", "rev-vdW-DF2 single point on a slab in our DFT code, with a search for lower electronic states, 2 runs (170 atoms): 312 to 425 s each on 32 vCPUs (AMD EPYC).", "rev-vdW-DF2 force constants of an adsorbate by finite differences in our DFT code (170 atoms): 1,295 s on 16 vCPUs (Intel Xeon).", "rev-vdW-DF2 relaxation with a molecule's height held in our DFT code, with the learned potential PET-MAD choosing the steps, 2 runs (170 atoms): 152 to 376 s each on 16 vCPUs (AMD EPYC)."]}